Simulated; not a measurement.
{"formula": "BaZnO2", "space_group": "Pnma", "property": "large polarons", "method": {"name": "r²SCAN, by Fröhlich's model and Feynman's solution of it, from the band masses, the Born charges and the vibrations at Γ", "program": "dft", "known_error": "In our tests on six simple semiconductors and halides, the electrons' coupling lay within 20% of the value that follows from measurements in five (listed by Devreese, arXiv:cond-mat/0004497) and was half of it in CuCl (whose measured phonon we took from memory), and holes, edges of d or f bands and compounds of Pb, Bi or Po weren't tested."}, "notes": ["Masses are in electron masses, at the polar phonons' energy from each band edge, and α is the Fröhlich coupling. The model leaves out short-range forces, which can trap a carrier whatever its α.", "Here k is in the reciprocal vectors of the cell that is given.", "The remaining notes are on the crystal's structure and ground state.", "The gap in r²SCAN is typically 20 to 30% too narrow, by our tests."], "caution": "The crystal's structure or ground state is in some doubt; see the notes after the results.", "values": {"electron_frohlich_coupling": 1.96, "electron_polaron_binding_meV": 103, "electron_polaron_mass_m_e": 0.65, "hole_frohlich_coupling": null, "hole_polaron_binding_meV": null, "hole_polaron_mass_m_e": null, "mean_longitudinal_polar_phonon_meV": 51}, "structure": {"cell": {"a": 6.021, "b": 3.486, "c": 12.434}, "sites": [["Ba", "4c", 0.0722, 0.25, 0.1576], ["Zn", "4c", 0.3946, 0.25, 0.9286], ["O", "4c", 0.2012, 0.25, 0.5129], ["O", "4c", 0.2497, 0.25, 0.7954]], "relaxed_in": "r²SCAN", "starting_structure": "a calculated one from the Alexandria database"}, "ground_state": {"method": "r²SCAN", "program": "dft", "energy_above_hull_meV_per_atom": 42, "magnetic_order": "none"}, "notes_on_the_results": {"notes": ["ε∞ is 3.96 and ε₀ is 13.9, and 1/ε∞ − 1/ε₀, as a mean over directions, is 0.179. The longitudinal polar modes that screen most lie between 36 and 72 meV.", "Electrons, at Γ: the conductivity mass is 0.44, and α uses ⟨√m⟩² = 0.44. Summed over the polar modes, α is 1.96, and with a mean phonon of 51 meV the length √(ħ/2mω) is 13.0 Å. The polaron is bound by 103 meV, and its mass is 0.65.", "Holes, at a point near k = (0.35, 0.18, 0): the conductivity mass is 3.2, and α uses ⟨√m⟩² = 3.2. Summed over the polar modes, α is 5.32, and with a mean phonon of 51 meV the length √(ħ/2mω) is 4.8 Å. The polaron is bound by 295 meV, and its mass is 18. With the band's anisotropy, the coupling adds to the polaron's mass, to first order, as α = 6.04 would in a round band. By direction and band, the masses run from about 1.6 to 13 or more, so one mass stands for them only roughly. The polaron's mass is unsure, since at so strong a coupling it rises steeply with any error in α, and the carrier may trap itself. Another valley at Γ, 0.07 eV further from the gap, is left out. None of these numbers for the holes counts as a value, since in some directions their band turns back short of the energy at which its mass is fitted, so that the fitted masses jump from one direction to the next.", "Each band within 0.12 eV of an edge is calculated out to 0.4 Å⁻¹ from it, and interpolated smoothly between the calculated directions. The conductivity mass is from the carriers' mean squared speed in those bands, by Boltzmann's weights. Their kT is set to two fifths of the phonons' energy, so that a parabolic band's current would be carried at that energy.", "For the coupling and the range of masses, a band is taken as a parabola in each direction, which understates α and the polaron's mass where it flattens further out. Where it doesn't reach the phonons' energy, the parabola is fitted where it comes nearest to that, and is rough. In the coupling, a split-off band counts by its Boltzmann factor at 300 K, or is left out if it's over 0.04 eV away and flat in some direction. A polaron's mass is the conductivity mass times the factor that Feynman's whole solution gives for the ellipsoid that best fits its band.", "The remaining notes are on the crystal's structure and ground state.", "The crystal lies 42 meV per atom above another structure of this formula, a measured one (COD 1540010) in space group P3_121."]}, "run_times": {"this_property": ["r²SCAN DFPT Γ-point phonons, permittivity and Born charges with their ground state (16 atoms, 64 k-points, further k-points of its own for the field's response): 44 s on 16 vCPUs (AMD EPYC).", "r²SCAN single point with band energies, 2 runs (16 atoms, 32 k-points): 10 s (bands at 56 k-points) and 17 s (bands at 197 k-points) on 16 vCPUs (AMD EPYC).", "r²SCAN single point with band energies, 3 runs (16 atoms, 32 k-points): from 10 s (bands at 1 k-point) to 11 s (bands at 4 k-points) on 4 vCPUs (AMD EPYC), summing to 31 s.", "Together these used 21 vCPU-minutes."]}}